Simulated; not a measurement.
{"material": "amorphous SiO₂/largely crystalline HfO₂ with an oxide layer of 50% Ba and 50% V", "family": "dipole layers between amorphous silica and largely crystalline hafnia", "design": {"dopant": "Ba", "codopant": "V", "share": 50}, "added_cations_1e14_per_cm2": {"Ba": 3.63, "V": 3.63}, "method": "Learned potentials made this structure. NEP89 quenched the two films, and PET-MAD relaxed them, and then, with every mass set to 25 u, melted the middle of the stack at 5000 K, held it at 3200 K for 4.5 ps, cooled it to 1400 K in 9 ps and then to 100 K, and relaxed it. r²SCAN at 500 eV (PAW, Γ point, dipole correction) then relaxed it for up to 12 steps, towards 0.12 eV/Å. Atoms tagged 0 stayed where the potentials put them, and those tagged 2 moved as one body. The undoped stacks' and crystalline oxides' values were calculated beforehand in the DFT code, with the same PAW files. A threshold shift is the vacuum step of a blank, which is the same stack with a layer of HfO₂, less this stack's.", "check_against_measurements": "This method missed its check: for six elements, differences between mean shifts were 0.32 V off, where 0.25 was allowed and predicting no change gives 0.44. That supports a large change's direction, and not its size. The other quantities are unchecked. No measured shift was compared for Ba. No measured shift was compared for V.", "limits": "There is no silicon channel, gate metal or fixed charge, and the layer was put at the interface by hand. The potentials have no explicit long-range electrostatics. PET-MAD's energies favour large dipoles more than r²SCAN's do, so it probably exaggerates differences between layers. The slab's free faces can set its gap. The melt's height is fixed by an assumed volume for each oxide, which the added thickness mostly repeats.", "note": "This is one small glass. Its step scatters from glass to glass by 0.6 to 1.2 V, depending on the layer, so only the mean of many is a prediction. A state's shares are as the DFT code divides it among the atoms, and another division would give other shares.", "zero_of_the_shifts": "The blank only adds HfO₂ to HfO₂, which should shift nothing, yet its vacuum step lies 0.26 ± 0.05 V from that of the stack with no layer, for an unknown cause. So the zero of these shifts is unsure by about that much, and those from the blank were mostly more negative than the measured ones.", "threshold_shift_of_all_cells_V": {"mean": -0.621, "standard_error": 0.083, "cells": 127, "mean_from_the_stack_with_no_layer": -0.362}, "r2SCAN": {"vacuum_step_hafnia_less_silica_eV": -0.011, "slab_gap_eV": 2.257, "highest_filled_state_shares": {"O": 0.95, "Si": 0.0, "Hf": 0.05, "Ba": 0.0, "V": 0.0}, "lowest_empty_state_shares": {"O": 0.28, "Si": 0.01, "Hf": 0.01, "Ba": 0.01, "V": 0.69}, "threshold_shift_V": -1.514, "largest_force_left_eV_per_angstrom": 0.089, "dopants": {"Ba": {"effective_coordination_number": 6.28, "oxygen_bond_angstrom": 2.754, "share_of_its_oxygens_on_Si": 0.5, "share_of_its_oxygens_on_Hf": 0.5}, "V": {"effective_coordination_number": 3.94, "oxygen_bond_angstrom": 1.722, "share_of_its_oxygens_on_Si": 0.12, "share_of_its_oxygens_on_Hf": 0.65}}, "Si_O_Si_bridges": 44, "oxygens_on_one_Si": 8, "O_O_bonds": 0}, "structure_from_the_learned_potentials": {"cell_angstrom": [10.5, 10.5, 30.0], "elements": "O Si Si O O O Si O O O O Si O Si Si O Si Si O O O Si Si O O O O O O O O O Si O O O Si Si O O O Si O O O O Si O Si O Si O O O O Si O O Si Si O O Si Si O O Si O Si O O O Hf O O Hf O O Hf O O O Hf Hf Hf O O Hf O O Hf O O Hf O O O Hf O O O O O O Hf Hf O O O O O O O O O O O Hf Hf O O O O O O Hf Hf O O Hf O O Hf Hf Hf O O O O Hf O Hf Hf Hf O O Ba Ba O O O O Ba O O V O O Ba O V O V V O O", "tags": "1101111001111010111110111011011110010100000000110000011001111100100100001221221122211221221112221111111221112112122212211121221222112222211112211111111111111111111111", "positions_angstrom": [[1.718, 2.648, 9.531], [2.002, 8.237, 9.536], [0.545, 3.571, 8.905], [10.091, 1.197, 13.033], [10.27, 4.268, 10.14], [8.343, 5.07, 11.905], [4.228, 4.52, 12.544], [4.433, 6.752, 5.318], [5.133, 9.379, 5.814], [7.856, 9.433, 9.922], [4.886, 5.54, 9.545], [9.542, 5.507, 10.864], [5.274, 6.982, 16.129], [8.955, 9.348, 6.955], [4.951, 10.134, 14.235], [5.259, 4.156, 5.374], [0.05, 7.94, 11.967], [7.63, 9.088, 11.476], [3.387, 8.841, 10.354], [4.349, 2.066, 9.639], [6.975, 4.014, 10.028], [8.358, 6.497, 8.208], [4.646, 9.273, 11.339], [5.885, 4.168, 12.453], [4.083, 6.065, 12.843], [4.256, 7.725, 7.755], [8.905, 6.477, 9.726], [0.114, 6.287, 11.766], [6.817, 6.023, 8.132], [4.031, 10.14, 15.6], [8.864, 8.157, 11.985], [4.194, 9.61, 12.858], [5.566, 0.995, 9.373], [9.848, 2.943, 7.931], [9.446, 10.3, 8.169], [6.122, 8.401, 11.612], [4.066, 5.213, 5.752], [3.021, 2.534, 10.508], [5.896, 3.523, 7.784], [5.955, 1.586, 5.859], [10.474, 4.151, 5.641], [6.244, 3.152, 6.238], [1.408, 8.662, 7.992], [2.59, 8.597, 5.751], [10.284, 9.016, 6.029], [8.441, 7.936, 7.528], [7.233, 3.907, 11.615], [9.44, 1.029, 10.492], [6.064, 0.06, 6.472], [7.864, 3.404, 6.052], [1.165, 8.214, 6.458], [2.559, 4.74, 5.304], [1.379, 4.453, 7.808], [7.188, 1.352, 9.294], [2.454, 1.549, 11.706], [1.242, 4.994, 6.256], [0.971, 6.608, 6.287], [2.489, 6.68, 9.329], [8.858, 1.201, 11.994], [8.487, 0.331, 9.372], [5.388, 1.206, 14.111], [7.936, 2.543, 12.162], [9.262, 3.897, 6.716], [3.867, 6.323, 8.545], [5.345, 0.045, 10.647], [5.434, 0.229, 7.972], [4.122, 8.143, 6.157], [0.751, 8.476, 10.549], [6.134, 4.733, 8.846], [9.126, 5.378, 7.358], [7.634, 10.082, 6.315], [3.843, 5.244, 7.351], [4.086, 2.369, 15.186], [5.567, 7.691, 22.879], [5.566, 10.414, 22.685], [7.21, 2.43, 19.227], [9.067, 7.69, 22.877], [7.319, 5.204, 24.64], [9.251, 5.126, 20.564], [7.381, 8.35, 17.175], [9.069, 10.414, 22.686], [0.316, 2.764, 24.69], [9.067, 3.911, 24.267], [9.175, 10.212, 20.5], [5.389, 8.852, 16.802], [3.816, 5.205, 24.64], [9.065, 2.44, 22.877], [1.933, 5.168, 20.535], [3.816, 8.013, 24.692], [7.316, 2.763, 24.696], [7.346, 7.746, 19.28], [3.837, 0.745, 20.968], [7.407, 5.471, 16.27], [9.068, 9.16, 24.269], [0.318, 8.013, 24.692], [0.318, 10.455, 24.643], [8.967, 8.954, 18.833], [3.699, 2.141, 18.929], [9.323, 10.432, 16.293], [1.898, 6.464, 19.006], [7.435, 9.107, 20.845], [3.383, 5.434, 16.964], [0.252, 6.366, 21.138], [0.316, 5.205, 24.64], [2.068, 3.91, 24.267], [5.398, 5.161, 17.069], [7.488, 3.905, 20.512], [8.524, 0.832, 18.823], [7.317, 10.453, 24.643], [5.545, 1.26, 19.081], [7.281, 1.191, 21.011], [9.069, 5.164, 22.683], [2.087, 1.52, 14.495], [2.068, 10.413, 22.685], [5.568, 5.165, 22.684], [5.568, 2.44, 22.88], [6.751, 0.258, 16.898], [5.568, 3.911, 24.267], [7.316, 6.576, 23.167], [10.023, 4.926, 16.271], [0.263, 4.049, 20.081], [2.252, 0.724, 18.804], [2.068, 2.439, 22.878], [5.705, 9.032, 19.002], [3.817, 2.764, 24.693], [3.817, 1.324, 23.168], [5.748, 10.358, 20.55], [7.318, 8.012, 24.694], [2.066, 5.164, 22.684], [2.067, 9.16, 24.268], [5.897, 6.284, 18.778], [7.255, 6.425, 20.978], [0.316, 6.575, 23.166], [5.568, 9.161, 24.269], [0.316, 1.325, 23.167], [2.067, 7.691, 22.876], [3.817, 10.454, 24.644], [0.943, 3.482, 13.05], [1.426, 7.352, 16.433], [1.766, 0.072, 20.6], [0.432, 9.21, 20.414], [7.316, 1.325, 23.169], [3.816, 6.576, 23.166], [5.624, 5.17, 20.449], [8.232, 3.341, 17.674], [5.492, 3.785, 18.799], [1.656, 5.969, 14.231], [1.546, 10.059, 16.475], [8.78, 6.017, 18.73], [0.77, 8.282, 13.307], [6.122, 9.137, 14.693], [3.892, 6.088, 21.022], [6.472, 6.738, 13.892], [7.817, 10.485, 12.33], [0.217, 1.189, 21.057], [8.721, 4.981, 17.234], [3.512, 8.362, 17.675], [3.376, 2.368, 17.007], [7.759, 2.007, 15.21], [3.112, 3.605, 20.077], [1.301, 1.916, 13.051], [3.475, 3.915, 11.217], [2.599, 6.902, 17.528], [8.214, 10.01, 17.446], [5.572, 3.56, 15.807], [3.606, 3.705, 13.807]]}, "structure_after_r2SCAN": {"cell_angstrom": [10.5, 10.5, 30.0], "elements": "O Si Si O O O Si O O O O Si O Si Si O Si Si O O O Si Si O O O O O O O O O Si O O O Si Si O O O Si O O O O Si O Si O Si O O O O Si O O Si Si O O Si Si O O Si O Si O O O Hf O O Hf O O Hf O O O Hf Hf Hf O O Hf O O Hf O O Hf O O O Hf O O O O O O Hf Hf O O O O O O O O O O O Hf Hf O O O O O O Hf Hf O O Hf O O Hf Hf Hf O O O O Hf O Hf Hf Hf O O Ba Ba O O O O Ba O O V O O Ba O V O V V O O", "tags": "1101111001111010111110111011011110010100000000110000011001111100100100001221221122211221221112221111111221112112122212211121221222112222211112211111111111111111111111", "positions_angstrom": [[1.71, 2.626, 9.495], [2.002, 8.221, 9.516], [0.545, 3.571, 8.905], [10.066, 1.127, 12.987], [10.284, 4.278, 10.136], [8.354, 5.045, 11.883], [4.243, 4.471, 12.484], [4.433, 6.752, 5.318], [5.133, 9.379, 5.814], [7.85, 9.421, 9.893], [4.891, 5.546, 9.542], [9.551, 5.515, 10.858], [5.14, 6.735, 15.926], [8.955, 9.348, 6.955], [4.834, 9.934, 14.14], [5.259, 4.156, 5.374], [0.058, 7.96, 11.966], [7.616, 9.063, 11.445], [3.409, 8.814, 10.247], [4.336, 2.034, 9.597], [6.994, 4.006, 10.002], [8.358, 6.497, 8.208], [4.645, 9.202, 11.269], [5.89, 4.095, 12.408], [4.123, 6.017, 12.758], [4.256, 7.725, 7.755], [8.915, 6.483, 9.72], [0.113, 6.303, 11.764], [6.817, 6.023, 8.132], [3.89, 9.855, 15.469], [8.875, 8.171, 11.959], [4.087, 9.451, 12.753], [5.557, 0.973, 9.38], [9.848, 2.943, 7.931], [9.446, 10.3, 8.169], [6.123, 8.352, 11.539], [4.066, 5.213, 5.752], [3.014, 2.5, 10.466], [5.896, 3.523, 7.784], [5.955, 1.586, 5.859], [10.474, 4.151, 5.641], [6.244, 3.152, 6.238], [1.408, 8.662, 7.992], [2.59, 8.597, 5.751], [10.284, 9.016, 6.029], [8.441, 7.936, 7.528], [7.247, 3.881, 11.587], [9.44, 1.015, 10.463], [6.064, 0.06, 6.472], [7.864, 3.404, 6.052], [1.165, 8.214, 6.458], [2.559, 4.74, 5.304], [1.379, 4.453, 7.808], [7.178, 1.342, 9.296], [2.452, 1.478, 11.624], [1.242, 4.994, 6.256], [0.971, 6.608, 6.287], [2.473, 6.658, 9.304], [8.837, 1.169, 11.956], [8.475, 0.322, 9.359], [5.226, 1.011, 14.009], [7.942, 2.518, 12.119], [9.262, 3.897, 6.716], [3.867, 6.323, 8.545], [5.335, 0.019, 10.645], [5.434, 0.229, 7.972], [4.122, 8.143, 6.157], [0.771, 8.468, 10.547], [6.134, 4.733, 8.846], [9.126, 5.378, 7.358], [7.634, 10.082, 6.315], [3.843, 5.244, 7.351], [3.973, 2.229, 15.051], [5.363, 7.336, 22.673], [5.362, 10.059, 22.48], [7.013, 2.1, 19.032], [8.862, 7.335, 22.672], [7.114, 4.849, 24.434], [9.062, 4.766, 20.373], [7.214, 8.037, 16.971], [8.865, 10.059, 22.48], [0.112, 2.408, 24.484], [8.862, 3.556, 24.061], [8.995, 9.877, 20.306], [5.217, 8.581, 16.663], [3.611, 4.85, 24.435], [8.86, 2.085, 22.672], [1.734, 4.821, 20.351], [3.612, 7.658, 24.487], [7.112, 2.408, 24.49], [7.164, 7.412, 19.102], [3.649, 0.421, 20.759], [7.255, 5.197, 16.127], [8.864, 8.805, 24.063], [0.113, 7.658, 24.486], [0.113, 10.1, 24.437], [8.784, 8.614, 18.638], [3.526, 1.823, 18.768], [9.156, 10.108, 16.105], [1.713, 6.109, 18.814], [7.236, 8.771, 20.646], [3.207, 5.221, 16.674], [0.049, 6.011, 20.929], [0.111, 4.85, 24.435], [1.863, 3.555, 24.061], [5.236, 4.92, 16.897], [7.289, 3.559, 20.32], [8.358, 0.508, 18.631], [7.112, 10.098, 24.437], [5.359, 0.931, 18.886], [7.082, 0.85, 20.802], [8.864, 4.809, 22.477], [1.99, 1.443, 14.379], [1.863, 10.058, 22.48], [5.363, 4.81, 22.479], [5.363, 2.085, 22.674], [6.589, -0.04, 16.75], [5.363, 3.556, 24.062], [7.112, 6.221, 22.961], [9.862, 4.598, 16.071], [0.066, 3.7, 19.857], [2.077, 0.416, 18.584], [1.863, 2.084, 22.672], [5.513, 8.703, 18.8], [3.612, 2.409, 24.488], [3.612, 0.969, 22.963], [5.552, 10.026, 20.36], [7.113, 7.657, 24.489], [1.862, 4.809, 22.478], [1.863, 8.805, 24.062], [5.686, 5.989, 18.596], [7.053, 6.084, 20.773], [0.112, 6.22, 22.96], [5.363, 8.806, 24.063], [0.111, 0.97, 22.962], [1.862, 7.336, 22.67], [3.612, 10.099, 24.438], [0.933, 3.422, 12.888], [1.17, 7.08, 16.278], [1.577, -0.25, 20.385], [0.258, 8.888, 20.175], [7.112, 0.97, 22.963], [3.612, 6.221, 22.961], [5.416, 4.838, 20.26], [8.063, 3.02, 17.48], [5.295, 3.48, 18.604], [1.697, 5.833, 14.087], [1.363, 9.782, 16.227], [8.604, 5.686, 18.545], [0.763, 8.306, 13.31], [6.042, 8.968, 14.549], [3.691, 5.766, 20.816], [6.586, 6.622, 13.871], [7.776, 10.474, 12.284], [0.013, 0.842, 20.836], [8.575, 4.66, 17.058], [3.31, 8.045, 17.469], [3.257, 2.136, 16.85], [7.62, 1.704, 15.105], [2.942, 3.27, 19.933], [1.259, 1.849, 12.928], [3.482, 3.88, 11.152], [2.368, 6.61, 17.344], [8.052, 9.683, 17.269], [5.5, 3.298, 15.684], [3.573, 3.657, 13.718]]}, "run_times": ["melt and quench of 2 cells with the learned potential PET-MAD, 64 runs (166 atoms): 2,913 to 5,235 s each on 4 vCPUs (AMD EPYC, Intel Xeon).", "r²SCAN relaxation, 128 runs (166 atoms): 122 to 1,188 s each on 16 vCPUs (AMD EPYC, Intel Xeon).", "HSE06 single point, 4 runs (166 atoms): 581 to 1,053 s each on 16 vCPUs (AMD EPYC)."]}